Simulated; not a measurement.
{"fragment": "AlClF2", "formula": "AlClF2", "face": "D0₂₃-ZrAl₃(110)", "about": "Part of a network of reactions for the thermal atomic layer deposition of ZrAl3 on itself. The slab was cut from the crystal at rev-vdW-DF2's lattice (a = 4.007, c = 17.296 Å), and is 8.6 Å thick, with its lowest 57% of atoms held and Al outermost. In rev-vdW-DF2 it had the lowest surface energy of 26 endings of 5 low-index faces that aren't polar, each in its smallest cell, at chemical potentials midway between those of the film's equilibria with its two neighbouring solids. In rev-vdW-DF2's tests of this slab with Cl, CO and an adatom, a finer k-mesh than the energies' moved an energy of adsorption by up to 0.03 eV (1.9%), a wider cell (where the site was the same) by 0.01 eV (0.7%), and more held layers by 0.05 eV (3.6%), where the percentages are of those energies' mean size. The film is taken to be this form of the crystal, though it may grow in another, or be amorphous.", "method": "Plane-wave PAW DFT. rev-vdW-DF2 made the structures and vibrations, from starts that learned potentials proposed, and r²SCAN+rVV10, optB88-vdW and RPBE are single points on those structures. optB88-vdW is close kin to rev-vdW-DF2, so their agreement shows little, and RPBE has no dispersion, so it binds large fragments too weakly. A star marks what is adsorbed. Each fragment is alone in its cell on a clean face, where a film that grows is crowded and rough. Energies are electronic, with no zero-point energy unless they say so. The slab is Al66Zr18, with its lowest 48 atoms held, in a cell of 1.47 nm² by 25 Å, with a dipole correction. Its k-mesh is 2×2 shifted for structures and 3×3 shifted for energies, which are extrapolated from a Gaussian smearing of 0.2 eV. Each energy had a search for lower electronic states. rev-vdW-DF2's also tested for a magnet, and the other methods have spin only where it found one. Free molecules and solids were relaxed in rev-vdW-DF2 too, in cells and meshes of their own, and each method has one cutoff for them and the slab. Atoms count as bonded within 1.22 times the sum of their covalent radii plus 0.1 Å, and hollows of different stacking aren't told apart. Wavenumbers are with the slab held still, so by the reduced mass the stretch of a bond to one of its atoms is too low, by up to about half where that atom is much the lighter.", "search": "The learned potential PET-MAD relaxed 112 starts, which were made by docking it at random sites. It then tried 64 changes to the lowest. Another learned potential relaxed 144 more starts. DFT relaxed 5 of the proposed structures.", "known_errors": ["Against 9 binding energies of H, O and small molecules on Ru, Rh and Ir, derived from measurements, the mean absolute error was 0.33 eV (29% of the mean size) in rev-vdW-DF2, 0.49 (43%) in r²SCAN+rVV10, 0.33 (29%) in optB88-vdW and 0.29 (25%) in RPBE. In rev-vdW-DF2, all of them were too strong. RPBE's error is mostly that of NH₃ and two alkanes, which it binds too weakly or not at all. In rev-vdW-DF2, 7 differences between them of over 0.2 eV (0.61 on average) were 25% off, and 100% had the right sign. So rev-vdW-DF2 missed our pass mark (0.2 eV and 25%, with differences under 50% off and 85% right in sign). Trends between faces are barely tested. No measured case had a halogen, a precursor or a large ligand, or was on Mo or a compound.", "In all 26 whole reactions that were checked against tabulated enthalpies (of metal halides, carbonyls and RuO₄), all four methods put the way from the gaseous precursor to the film too far uphill, by a mean 1.6 to 1.9 eV a molecule (47% to 57% of the mean size). Their spread doesn't show this error, and how it's shared among the steps is unknown.", "A random 75 early fragments were searched again, about three times as hard and from another seed. In rev-vdW-DF2 that found a state over 0.1 eV lower (3% of a mean formation energy) in 6 of them, by at most 0.8 eV. The larger ones among them had had about 50 to 65 starts on PET-MAD, where later ones have 112."], "first_starts_that_became_something_else_on_PET-MAD": {"AlF2* + Cl*": 20, "AlClF* + F*": 1}, "adsorption_energy_eV": {"reaction": "AlClF2(g) → AlClF2*", "rev-vdW-DF2": -2.33, "r²SCAN+rVV10": -2.56, "optB88-vdW": -2.34, "RPBE": -1.68, "range": "0.88 eV, 40% of their mean size (0.23 eV without RPBE)", "signs": "agree"}, "formation_energy_eV": {"reaction": "Al(solid) + HCl(g) + 2 HF(g) → AlClF2* + 1.5 H2(g)", "rev-vdW-DF2": -5.81, "r²SCAN+rVV10": -6.14, "optB88-vdW": -6.15, "RPBE": -4.99, "range": "1.16 eV, 20% of their mean size (0.34 eV without RPBE)", "signs": "agree"}, "desorption": {"about": "Whole, by detailed balance with an ideal gas, assuming that every collision sticks with no barrier, on 15 sites a nm². It may react sooner. The adsorbate's atoms vibrate harmonically on a rigid slab, with imaginary modes and those under 50 cm⁻¹ raised to that, which understates the entropy of what is loosely bound.", "°C": [200, 300, 400], "rev-vdW-DF2_zero_point_change_on_adsorbing_eV": 0.01, "free_energy_of_adsorption_at_10_Pa_eV": {"rev-vdW-DF2": [-1.01, -0.75, -0.49], "r²SCAN+rVV10": [-1.25, -0.98, -0.72], "optB88-vdW": [-1.02, -0.76, -0.5], "RPBE": [-0.36, -0.1, 0.16]}, "log10_rate_constant_per_s": {"rev-vdW-DF2": [-6.9, -2.7, 0.2], "r²SCAN+rVV10": [-9.4, -4.8, -1.6], "optB88-vdW": [-7.0, -2.8, 0.1], "RPBE": [0.0, 3.0, 5.0], "range": [9.4, 7.8, 6.6], "range_without_RPBE": [2.5, 2.1, 1.8]}}, "in_rev-vdW-DF2": {"bonded": "Al to 2 Al and 1 Zr; F to 1 Al (×2)", "bonds_to_the_slab_Å": {"Al1–Al(s)": [2.81, 2.81], "Al1–Zr(s)": [2.86], "F3–Al(s)": [1.89], "F4–Al(s)": [1.89]}, "own_bonds_Å": {"Al1–Cl2": 2.14, "Al1–F3": 1.84, "Al1–F4": 1.84}, "bader_charge_e": -1.23, "bader_charges_e": {"Al1": 1.5, "Cl2": -0.81, "F3": -0.96, "F4": -0.96}, "work_function_eV": {"clean": 4.21, "with_it": 4.71}, "d_band_centre_of_the_bonded_atoms_when_clean_eV": 1.24, "largest_move_of_a_slab_atom_Å": 0.16, "wavenumbers_cm-1": "44 62 116 125 170 179 229 310 363 449 469 513", "poses_and_their_eV_above_it_on_the_structures_mesh": [["Al to 4 Al and 1 Zr; F to 1 Al (×2)", 0.0], ["Al to 2 Al and 1 Zr; F to 1 Al (×2)", 0.0], ["Al to 2 Al and 1 Zr; F to 1 Al (×2)", 0.08], ["Al to 4 Al and 1 Zr; Cl to 1 Al; F to 1 Al", 0.08]], "structure_Å": "Al1 0.00 0.00 1.33; Cl2 -0.88 0.89 3.07; F3 1.82 0.04 1.60; F4 -0.02 -1.82 1.61; Zr(s) -0.33 0.32 -1.49; Al(s) 2.35 -0.16 -0.20; Al(s) 0.19 -2.35 -0.20"}, "run_times": ["a search for a fragment's poses with the learned potential PET-MAD (88 atoms): 436 s on 16 vCPUs (Intel Xeon).", "relaxations with a learned potential, and not DFT (88 atoms): 18 s on one shared H100.", "rev-vdW-DF2 relaxation of a slab, 6 runs (84 to 88 atoms): 34 to 300 s each on 16 vCPUs (AMD EPYC, Intel Xeon).", "rev-vdW-DF2 single point on a slab, with a search for lower electronic states, 4 runs (84 to 88 atoms): 63 to 298 s each on 16 vCPUs (AMD EPYC, Intel Xeon).", "r²SCAN+rVV10 single point on a slab, with a search for lower electronic states, 2 runs (84 to 88 atoms): 99 to 164 s each on 16 vCPUs (AMD EPYC).", "optB88-vdW single point on a slab, with a search for lower electronic states, 2 runs (84 to 88 atoms): 51 to 56 s each on 16 vCPUs (AMD EPYC).", "RPBE single point on a slab, with a search for lower electronic states, 2 runs (84 to 88 atoms): 31 to 104 s each on 16 vCPUs (AMD EPYC, Intel Xeon).", "rev-vdW-DF2 force constants of an adsorbate by finite differences in the DFT code (88 atoms): 377 s on 16 vCPUs (AMD EPYC)."]}